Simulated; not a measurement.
{"formula": "MoO3", "space_group": "Pnma", "property": "relaxed structure and ground state", "method": {"name": "r²SCANh", "program": "dft", "in_general": "The crystal is relaxed with density functional theory in a plane-wave PAW code, using r²SCANh, a hybrid of r²SCAN with a tenth of exact exchange, with spin. DFT starts from a learned potential's guess (PET-MAD or PET-OMat) where that lies near the starting structure, and from the starting structure too where the guess goes far. A few collinear magnetic orders are tried wherever a moment survives, and the relaxation keeps the starting symmetry unless such an order lowers it. All this is at 0 K, for perfectly ordered crystals, without zero-point energy, spin–orbit coupling, a Hubbard U or long-range dispersion forces. Here r²SCAN relaxes each crystal first and searches its magnetic orders. r²SCANh then relaxes it again on a coarser k-mesh, and its energy is corrected to the usual mesh by the change that r²SCAN shows between the two. That leaves an error of about 2 meV per atom in an insulator, and up to 20 in a metal. Where both functionals give a crystal no moments and a gap of over 0.15 eV, and r²SCAN shows that the coarser mesh displaces its structure, that is corrected in the same way."}, "structure": {"cell": {"a": 14.461, "b": 3.663, "c": 3.915}, "sites": [["Mo", "4c", 0.1005, 0.25, 0.0791], ["O", "4c", 0.086, 0.25, 0.5183], ["O", "4c", 0.2145, 0.25, 0.0341], ["O", "4c", 0.4369, 0.25, 0.5]], "relaxed_in": "r²SCANh", "starting_structure": "a measured one from the Crystallography Open Database", "before_relaxation": {"space_group": "Pnma", "cell": {"a": 13.86, "b": 3.697, "c": 3.962}, "sites": [["Mo", "4c", 0.1013, 0.25, 0.085], ["O", "4c", 0.0881, 0.25, 0.5211], ["O", "4c", 0.2212, 0.25, 0.0348], ["O", "4c", 0.4361, 0.25, 0.5019]]}}, "values": {"volume_Å3_per_atom": 12.96, "density_g_per_cm3": 4.61, "formation_energy_eV_per_atom": -2.002, "band_gap_eV": 3.23, "least_direct_gap_eV": 4.16, "magnetic_order": "none"}, "measured": ["Measured at an unlisted temperature: a = 13.860 Å, b = 3.697 Å and c = 3.962 Å (Sitepu, Powder Diffraction, 2009; COD 9014987). The relaxed volume is 2.1% larger. In the measured cell, the relaxed fractional coordinates put every atom within 0.10 Å of its measured place."], "notes_on_the_results": {"notes": ["Relaxed MoO₃: space group Pnma, 16 atoms in the primitive cell, 12.96 Å³ per atom, 4.61 g/cm³", "Neighbours: Mo has 6 O (4 at 1.66 to 1.93 and 2 at 2.21 to 2.39 Å) [MoO₆ octahedron, uneven bonds, angles 73 to 105°]. O1 has 2 Mo at 1.73 and 2.21 Å (168° apart). O2 has 1 Mo at 1.66 Å. O3 has 3 Mo (2 at 1.93 and 1 at 2.39 Å, the nearest two 142° apart). The shortest Mo–Mo distance is 3.49 Å.", "The strongest bonds, judged by their lengths, form layers, and the shortest contact between those is O–O at 2.87 Å.", "Formation energy: −2.002 eV per atom, from bcc Mo (space group Im-3m) and O₂ molecules.", "Magnetism: no moments.", "r²SCAN had relaxed the crystal to 13.00 Å³ per atom.", "Band gap (r²SCANh): 3.23 eV, indirect, from the zone-boundary point k = (0, 0.5, 0.5) to Γ. The least direct gap is 4.16 eV, at Γ. On this structure r²SCAN's gap is 2.46 eV, and its least direct gap is 3.35 eV. Here k is in the reciprocal axes of the conventional cell."]}, "run_times": {"this_calculation": ["r²SCAN single point, 3 runs (16 atoms): from 5 s (30 k-points) to 19 s (50 k-points, spin-polarised) on 4 vCPUs (AMD EPYC), summing to 37 s.", "r²SCAN relaxation (16 atoms, 50 k-points, 12 steps): 46 s on 4 vCPUs (AMD EPYC).", "r²SCAN relaxation (16 atoms, 196 k-points, 2 steps): 7 s on 16 vCPUs (AMD EPYC).", "r²SCANh relaxation (16 atoms, 30 k-points, 7 steps): 1.9 min on 16 vCPUs (AMD EPYC).", "r²SCAN single point with band energies (16 atoms, 50 k-points, bands at 67 k-points): 5 s on 16 vCPUs (AMD EPYC).", "r²SCAN single point with band energies (16 atoms, 50 k-points, bands at 8 k-points): 7 s on 4 vCPUs (AMD EPYC).", "r²SCANh single point with band energies (16 atoms, 50 k-points, bands at 2 k-points): 50 s on 16 vCPUs (AMD EPYC).", "Together these used 52 vCPU-minutes."]}}